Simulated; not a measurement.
{"formula": "K8As2Te", "space_group": "Immm", "property": "electric field gradients and quadrupole couplings", "method": {"name": "r²SCAN+rVV10", "program": "dft", "known_error": "In our tests on 74 crystals, 83 quadrupole couplings of various elements lay typically 10% from the measured ones, and within 25% four times in five, though small ones can be far off."}, "notes": ["The gradients are for atoms at rest. Vzz is the tensor's principal value of largest size. A coupling is the size of eQVzz/h, for the isotope's tabulated quadrupole moment Q (Stone, IAEA, INDC(NDS)-0833, 2021). A site's number counts its element's sites in the structure's order.", "Spin–orbit coupling is left out, which can move the gradients at and beside Te. In our tests it moved some heavy elements' by next to nothing, and Bi's in Bi₂Se₃ by over half.", "The remaining notes are on the crystal's structure and ground state.", "Without spin–orbit coupling, a narrow gap in r²SCAN+rVV10 of a compound of Sb, Te, Hg or Tl can be too wide as well as too narrow."], "structure": {"cell": {"a": 5.545, "b": 8.307, "c": 16.807}, "sites": [["K", "4g", 0, 0.2954, 0], ["K", "4i", 0, 0, 0.1713], ["K", "8l", 0, 0.2267, 0.3398], ["As", "4j", 0.5, 0, 0.3186], ["Te", "2b", 0, 0.5, 0.5]], "relaxed_in": "r²SCAN+rVV10", "starting_structure": "a calculated one from the Alexandria database"}, "values": {"sites": {"K1": {"Vzz_1e21_V_per_m2": -2.01, "asymmetry": 0.19, "isotope": "39K", "quadrupole_coupling_size_MHz": 2.92, "highest_NQR_line_MHz": 1.47}, "K2": {"Vzz_1e21_V_per_m2": -1.02, "asymmetry": 0.78, "isotope": "39K", "quadrupole_coupling_size_MHz": 1.48, "highest_NQR_line_MHz": 0.813}, "K3": {"Vzz_1e21_V_per_m2": 1.35, "asymmetry": 0.27, "isotope": "39K", "quadrupole_coupling_size_MHz": 1.97, "highest_NQR_line_MHz": 0.995}, "As": {"Vzz_1e21_V_per_m2": -4.04, "asymmetry": 0.17, "Vzz_axis": "along a", "isotope": "75As", "quadrupole_coupling_size_MHz": 30.4, "highest_NQR_line_MHz": 15.2}, "Te": {"Vzz_1e21_V_per_m2": 7.23, "asymmetry": 0.08}}}, "ground_state": {"method": "r²SCAN+rVV10", "program": "dft", "energy_above_hull_meV_per_atom": 2, "magnetic_order": "none"}, "notes_on_the_results": {"notes": ["By Löwdin's projections, As's p orbital along the axis of Vzz holds 1.63 electrons, and the two across it 1.60 each on average. These counts move charge from anions to cations, so they compare only between sites with like neighbours, and to about 0.03 electron. In our tests an imbalance of under 0.2 electron followed the gradient poorly."]}, "run_times": {"this_property": ["r²SCAN+rVV10 single point with electric field gradients (11 atoms, 120 k-points): 39 s on 4 vCPUs (Intel Xeon).", "r²SCAN+rVV10 single point (11 atoms, 120 k-points): 44 s on 4 vCPUs (Intel Xeon).", "Together these used 5.5 vCPU-minutes."]}}